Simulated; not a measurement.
{"conductor": "TiC (rock salt)", "boundary": "Σ17 (223)[1-10] symmetric tilt boundary", "disorientation_deg": 61.9, "series": ["The resistance of grain boundaries in TiC (rock salt): symmetric tilt about [1-10]", "The resistance of the Σ17 (223)[1-10] symmetric tilt boundary in cubic conductors"], "method": "Landauer transmission at zero bias between two semi-infinite perfect crystals, from plane-wave PAW DFT in our DFT code, in r²SCAN, PBEsol and LAK (the meta-GGA of Lebeda, Aschebrock and Kümmel), all on one structure. The junction's potential comes from a slab of 264 atoms, with about 25 Å or more of each crystal, k-points that span 57 Å or more, Fermi–Dirac occupations at 300 K and no search for lower electronic states. Each crystal's potential comes from a bulk run of its own. The plane waves fade out smoothly around 390 eV in r²SCAN, 390 eV in PBEsol and 570 eV in LAK. The conductance per area, G, is averaged over the electrons' energies at 300 K, with the atoms at rest, and is summed over 901 inequivalent k-points in r²SCAN, which the program refined. With G₁ and G₂ the perfect crystals' ballistic conductances, the specific resistance is 1/G − (1/G₁ + 1/G₂)/2, a formula that takes the arriving electrons' directions to be randomised. 1 fΩ m² is 10⁻¹⁵ Ω m². In r²SCAN, PBEsol and LAK we left out the program's second self-consistent run, at 300 K and on refined k-points.", "structure_found_by": "The clean boundary is flat, ordered and at 0 K. 3,033 trials on interatomic potentials, ranked by the learned potential PET-MAD, proposed its forms, at the crystal's own composition. r²SCAN relaxed the best in a periodic bicrystal, whose boundaries are about 12 Å apart, and this is the lowest that ended soundly, or the simplest that ties with it. It was then set between two perfect crystals at r²SCAN's lattice, which were held at the offset of that bicrystal's grains, and r²SCAN relaxed the 19 Å between them again, in a slab with about 7 Å or more of each.", "tests": "On 15 ordered grain boundaries in 11 conductors, 25 Å of each crystal in the slab changed the resistance by at most 0.5%. Relaxing a region about 10 Å thicker around each of those boundaries changed its resistance by at most 2%. As a second code, SIESTA with TBtrans repeated 200 of our smaller ordered boundaries in PBEsol, on the same structures and by the same formula. Of those, 95 had a guest, and 183 were drawn at random. It gave no result on 2 more. Our DFT code's whole resistance differed from SIESTA's by a median 1.3%, and by at most 20%.", "lab_check": "We found no usable measurement of the resistance of a boundary or fault in such a compound. On elemental metals' clean boundaries this method missed its lab check, as in earlier studies, since real polycrystals resisted up to several times as much.", "doubts": ["Some of these results are doubtful; see the notes after them."], "results": {"r²SCAN": {"specific_resistance_fOhm_m2": 11.7, "conductance_per_fOhm_m2": 0.06795, "perfect_crystal's_ballistic_conductance_per_fOhm_m2": 0.331, "percent_of_channels_reflected": 79.5, "program's_estimate_of_the_k_sum's_error_in_the_conductance_percent": 0.8}, "PBEsol": {"specific_resistance_fOhm_m2": 11.9, "conductance_per_fOhm_m2": 0.06701, "perfect_crystal's_ballistic_conductance_per_fOhm_m2": 0.328, "percent_of_channels_reflected": 79.6, "program's_estimate_of_the_k_sum's_error_in_the_conductance_percent": 0.8}, "LAK": {"specific_resistance_fOhm_m2": 11.1, "conductance_per_fOhm_m2": 0.0712, "perfect_crystal's_ballistic_conductance_per_fOhm_m2": 0.335, "percent_of_channels_reflected": 78.7, "program's_estimate_of_the_k_sum's_error_in_the_conductance_percent": 0.8}}, "range_across_methods_as_percent_of_their_mean": 7.1, "resistivity_that_one_such_boundary_across_a_line_every_10_nm_would_add_uOhm_cm": {"r²SCAN": 117, "PBEsol": 119, "LAK": 111}, "copper_calculated_likewise": {"boundary": "Σ5 (210)[001] symmetric tilt boundary", "specific_resistance_fOhm_m2": {"r²SCAN": 0.142, "PBEsol": 0.14, "LAK": 0.146}, "this_boundary's_over_that": {"r²SCAN": 82, "PBEsol": 85, "LAK": 76}}, "the_boundary": {"about": "In r²SCAN, for the clean boundary in the periodic bicrystal. A bond joins unlike atoms within 2.7 Å. An atom is disturbed if its neighbours lie, as a root mean square, over a tenth of the shortest bond from their places in either grain.", "lattice_constants_A": [4.328, 4.328, 4.328], "energy_J_m2": 2.057, "excess_volume_A3_per_A2": 0.27, "repeat's_area_A2": 38.6, "the_boundary's_plane_is": "a glide plane", "disturbed_atoms_per_nm2": 57.0, "net_bonds_missing_per_nm2": 10.4, "shortest_distances_A": {"bicrystal": {"C–C": 1.4, "C–Ti": 2.01, "Ti–Ti": 2.89}, "bulk": {"C–C": 3.06, "C–Ti": 2.16, "Ti–Ti": 3.06}}}, "its_electrons": {"method": "r²SCAN", "percent_reflected_at_0.15_eV_below_the_Fermi_level_at_it_and_0.15_eV_above": [82, 79, 76], "least_and_most_Bader_charge_e": {"between_the_crystals": {"C": [-1.92, -1.12], "Ti": [1.6, 1.79]}, "in_the_lower_crystal": {"C": -1.79, "Ti": 1.79}}}, "structure": {"repeat_in_the_plane_A": [[3.0601, 0.0, 0.0], [0.0, 12.6169, 0.0]], "lower_crystal": {"fills_the_heights_below_A": 2.758, "vectors_A": [[-3.0601, 0.0, 0.0], [0.0, -12.6169, 0.0], [1.53, -2.5976, 0.5248]], "atoms_A": [["Ti", 0.765, 8.721, 2.496], ["C", 0.765, 9.463, 6.169]]}, "atoms_between_A": [["C", 0.765, 12.433, 3.019], ["Ti", 2.295, 6.119, 3.007], ["C", 2.295, 9.839, 3.542], ["Ti", 0.765, 3.523, 3.537], ["C", 0.765, 7.239, 4.062], ["Ti", 2.295, 0.933, 4.07], ["C", 2.295, 4.633, 4.585], ["Ti", 0.765, 10.954, 4.582], ["C", 0.765, 2.031, 5.124], ["Ti", 2.295, 8.349, 5.098], ["C", 2.295, 12.063, 5.661], ["Ti", 0.765, 5.747, 5.603], ["C", 0.765, 9.475, 6.171], ["Ti", 2.295, 3.146, 6.162], ["C", 2.295, 6.87, 6.667], ["Ti", 0.765, 0.564, 6.697], ["C", 0.765, 4.252, 7.197], ["Ti", 2.295, 10.588, 7.176], ["Ti", 0.765, 7.979, 7.692], ["C", 2.295, 1.669, 7.782], ["Ti", 2.295, 5.374, 8.171], ["C", 0.765, 11.686, 8.306], ["Ti", 0.765, 2.768, 8.796], ["C", 2.295, 9.083, 8.851], ["C", 0.765, 6.487, 9.218], ["Ti", 2.295, 0.202, 9.329], ["Ti", 0.765, 10.243, 9.755], ["C", 2.295, 3.922, 9.88], ["Ti", 2.295, 7.543, 10.267], ["C", 0.765, 1.398, 10.465], ["Ti", 0.765, 5.007, 10.687], ["C", 2.295, 11.252, 10.91], ["Ti", 2.295, 2.477, 11.572], ["C", 0.765, 7.066, 11.719], ["Ti", 0.765, 12.533, 11.837], ["C", 2.295, 10.283, 11.92], ["C", 0.765, 3.975, 12.758], ["Ti", 2.295, 6.224, 12.841], ["C", 2.295, 0.757, 12.959], ["Ti", 0.765, 8.785, 13.106], ["C", 0.765, 4.943, 13.768], ["Ti", 2.295, 11.315, 13.991], ["C", 2.295, 7.707, 14.213], ["Ti", 0.765, 1.234, 14.411], ["C", 0.765, 10.231, 14.798], ["Ti", 2.295, 3.935, 14.923], ["Ti", 0.765, 6.511, 15.349], ["C", 2.295, 0.178, 15.46], ["C", 0.765, 2.775, 15.827], ["Ti", 2.295, 9.076, 15.882], ["C", 2.295, 5.378, 16.372], ["Ti", 0.765, 11.682, 16.507], ["C", 0.765, 7.978, 16.896], ["Ti", 2.295, 1.67, 16.986], ["Ti", 0.765, 4.279, 17.502], ["C", 2.295, 10.56, 17.481], ["Ti", 2.295, 6.873, 17.981], ["C", 0.765, 0.562, 18.011], ["C", 2.295, 3.166, 18.507], ["Ti", 0.765, 9.454, 18.516], ["C", 0.765, 5.755, 19.017], ["Ti", 2.295, 12.056, 19.075], ["C", 2.295, 8.339, 19.554], ["Ti", 0.765, 2.041, 19.58], ["C", 0.765, 10.942, 20.093], ["Ti", 2.295, 4.646, 20.096], ["C", 2.295, 0.931, 20.616], ["Ti", 0.765, 7.242, 20.608], ["C", 0.765, 3.531, 21.136], ["Ti", 2.295, 9.832, 21.141], ["C", 2.295, 6.124, 21.659], ["Ti", 0.765, 12.427, 21.671]], "upper_crystal": {"fills_the_heights_above_A": 21.92, "vectors_A": [[3.0601, 0.0, 0.0], [0.0, 12.6169, 0.0], [-1.53, 2.5976, 0.5248]], "atoms_A": [["Ti", 2.295, 3.896, 14.835], ["C", 2.295, 3.154, 18.508]]}}, "notes_on_the_results": {"doubts": ["Few or none of the search's random starts led straight to this form, so a lower one may well exist.", "In the transmission's longer slab r²SCAN leaves a force of 0.14 eV/Å on a relaxed atom."]}, "run_times": ["r²SCAN relaxation between two leads, in our DFT code (124 atoms): 479 s on 32 vCPUs (Intel Xeon).", "r²SCAN transmission in our DFT code (264 atoms): 205 s on one H100.", "PBEsol transmission in our DFT code (264 atoms): 144 s on one H100.", "LAK transmission in our DFT code (264 atoms): 209 s on one H100."]}